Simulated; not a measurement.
{"material": "Au₅Sn with Cu on 8 of 20 Au sites and Zn on 1 of 4 Sn sites", "family": "alloyed compounds of solder joints and wire bonds", "design": {"compound": "Au5Sn", "pad_additive": "Cu", "pad_percent": 40, "solder_additive": "Zn", "solder_percent": 20}, "formula": "Au12Cu8Sn3Zn", "started_from": "a measured structure of the plain compound (Osada et al., Transactions of the Japan Institute of Metals, 1974; Crystallography Open Database 1510571)", "space_group_of_that_start": "R32", "method": "r²SCAN, at 0 K, with the cell and atoms relaxed and without spin–orbit coupling", "check_against_measurements": {"summary": "For plain compounds the change of volume passed its check against diffraction, where differences between two missed by 1.6 percentage points (root mean square, 106 crystals), or 2.1 for those of Fe and Co (19). So did an additive's effect on it in alloys without Fe or Co, missing by 0.8 in 10 series. The heat was compared with calorimetry on 52 crystals, and on 11 additions, whose effects it missed by 3.7 kJ for each mole of atoms, against a bar of 2.5, and the energy above rivals is unchecked.", "properties": {"change of volume": {"bar": "missed, with an error in an additive's effect of 1.01 percentage points in alloys with Fe or Co, the only ones that missed, against a bar of 1 and 1.7 for predicting no change", "least_change_taken_as_resolved": "2.2 percentage points"}, "heat of reaction": {"bar": "missed, with an error in a change of 11 kJ for each mole of atoms, against a bar of 8 and 27 for predicting no change", "least_change_taken_as_resolved": "11.1 kJ/mol of atoms"}}}, "warnings": "The compound is in the lowest of the ordered structures that were tried, which isn't always the one that is known, and it may form only when hot or under pressure. Most measured compounds of Cu, Ni, Fe and Co give out more heat than is calculated, so a positive heat needn't mean that one doesn't form. The rivals are the elements and a list of binary compounds, calculated in the same way, with no solid solutions or ternary compounds. Phonons aren't tested.", "volume_change_on_forming_from_the_solid_elements_percent": -3.42, "heat_of_formation_kJ_per_mole_of_atoms": -4.39, "energy_above_its_rivals_kJ_per_mole_of_atoms": 5.59, "rivals_lowest_mixture_by_shares_of_the_atoms": {"AuSn": 0.25, "AuZn": 0.083, "CuAu": 0.667}, "largest_move_of_an_atom_on_relaxing_angstrom": 0.37, "largest_strain_of_the_cells_shape_percent": 2.8, "passes_the_test_of_stability": true, "test_of_stability": "On relaxing, no atom moves by over 0.6 Å and the cell's shape strains by at most 12%. The crystal also lies at most 5 kJ for each mole of atoms above its rivals, or, if the compound without additives already lies above its own rivals, at most 5 kJ more than that.", "volume_cubic_angstrom_per_atom": 16.061, "density_g_per_cm3": 14.188, "structure_before_relaxing": {"cell_angstrom": [[7.3283, 0.0, 0.0], [0.7074, 7.294, 0.0], [3.3104, 3.0049, 7.2657]], "symbols": ["Au", "Au", "Au", "Au", "Cu", "Sn", "Cu", "Au", "Cu", "Au", "Cu", "Sn", "Cu", "Cu", "Cu", "Au", "Au", "Sn", "Au", "Au", "Au", "Cu", "Au", "Zn"], "fractional_positions": [[0.25395, 0.25395, 0.8307], [0.24605, 0.24605, 0.1693], [0.58685, 0.41315, 0.5], [0.33157, 0.66842, 0.66315], [0.58157, 0.41842, 0.83685], [0.75, 0.75, 0.5], [0.75395, 0.75395, 0.8307], [0.74605, 0.74605, 0.1693], [0.08685, 0.91315, 0.5], [0.83158, 0.16842, 0.66315], [0.08157, 0.91842, 0.83685], [0.25, 0.25, 0.5], [0.50395, 0.00395, 0.3307], [0.49605, 0.99605, 0.6693], [0.83685, 0.16315, -0.0], [0.58157, 0.41842, 0.16315], [0.83157, 0.16843, 0.33685], [0.0, 0.5, -0.0], [0.00395, 0.50395, 0.3307], [0.99605, 0.49605, 0.6693], [0.33685, 0.66315, -0.0], [0.08158, 0.91842, 0.16315], [0.33158, 0.66842, 0.33685], [0.5, 0.0, -0.0]]}, "structure_after_relaxing": {"cell_angstrom": [[7.3391, 0.13, -0.0189], [0.8384, 7.164, 0.018], [3.3514, 3.0238, 7.3464]], "symbols": ["Au", "Au", "Au", "Au", "Cu", "Sn", "Cu", "Au", "Cu", "Au", "Cu", "Sn", "Cu", "Cu", "Cu", "Au", "Au", "Sn", "Au", "Au", "Au", "Cu", "Au", "Zn"], "fractional_positions": [[0.25217, 0.20905, 0.84698], [0.26069, 0.19476, 0.18029], [0.5674, 0.41862, 0.50712], [0.3301, 0.71722, 0.65008], [0.56563, 0.41027, 0.84107], [0.7476, 0.74066, 0.50974], [0.74834, 0.75626, 0.83332], [0.75277, 0.7629, 0.15156], [0.05217, 0.91192, 0.52437], [0.82096, 0.15587, 0.68787], [0.06271, 0.9158, 0.84215], [0.25759, 0.22038, 0.50581], [0.53214, 0.00957, 0.31254], [0.52193, 1.00334, 0.66579], [0.83322, 0.16081, -0.00249], [0.58952, 0.41908, 0.13789], [0.83146, 0.15681, 0.33348], [0.01783, 0.4935, 0.00053], [0.02153, 0.49927, 0.33059], [0.98611, 0.49624, 0.68883], [0.34566, 0.70583, -0.01956], [0.06076, 0.91546, 0.16096], [0.32155, 0.72327, 0.32063], [0.52026, 0.0031, -0.00957]]}, "additives_sites": "One ordered arrangement, the lowest that the learned potential PET-MAD found on relaxing candidates. It also gave the starting volume.", "run_times": ["search of arrangements with the learned potential PET-MAD (24 atoms): 220 s on 16 vCPUs (AMD EPYC).", "r²SCAN relaxation of the cell (24 atoms): 840 s on 16 vCPUs (AMD EPYC).", "r²SCAN relaxation of the cell (24 atoms): 997 s on 60 vCPUs (AMD EPYC).", "r²SCAN bands in the DFT code (24 atoms): 258 s on 60 vCPUs (AMD EPYC)."]}